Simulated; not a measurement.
{"formula": "ThO2", "space_group": "Fm-3m", "property": "surface energy and band edges", "of": {"face": "(3 3 1)", "termination": "O, with Th at 0.32 Å beneath it as cut"}, "method": {"name": "r²SCAN on a slab, with HSE06 for the band edges that are marked so", "program": "dft", "known_error": "In our tests on ten faces, ionisation energies were on average 0.4 eV off in HSE06 and 0.8 in r²SCAN, and up to 1.1 and 1.7 too low (MgO), and seven faces' affinities 0.3 and 0.4 eV off on average, and up to 0.9 and 1.2; the surface energy is untested."}, "notes": ["The band edges are the crystal's own, and leave out the face's states in the gap.", "The cut breaks 17.5 Th–O (2.43 Å) bonds per nm², for the two new faces together.", "The slab is bare and stoichiometric. A learned potential (PET-OMat) chose its cut and starting positions, from which r²SCAN relaxed it, with its middle held. A reconstruction may have been missed.", "The values leave out spin–orbit coupling.", "The remaining notes are on the crystal's structure and ground state.", "The gap in r²SCAN is typically 20 to 30% too narrow, by our tests."], "caution": "Some of these results are doubtful; see the notes after them.", "values": {"surface_energy_J_per_m2": 1.23, "ionisation_energy_eV": 5.51, "electron_affinity_eV": 0.6, "ionisation_energy_hse06_eV": 6.17, "electron_affinity_hse06_eV": 0.05, "gap_at_face_eV": 4.24, "filled_surface_states_above_valence_top_eV": 0.16, "empty_surface_states_below_conduction_bottom_eV": 0.51, "tensile_surface_stress_averaged_over_directions_N_per_m": 1.8, "outer_atoms_move_out_from_slab_middle_A": {"O": -0.07}}, "structure": {"cell": {"a": 5.602}, "sites": [["Th", "4a", 0, 0, 0], ["O", "8c", 0.25, 0.25, 0.25]], "relaxed_in": "r²SCAN", "starting_structure": "a measured one from the Crystallography Open Database", "slab": {"atoms": 42, "thickness_A": 18.0, "surface_cell": {"a": 3.96, "b": 8.86, "gamma": 77.1}}}, "ground_state": {"method": "r²SCAN", "program": "dft", "energy_above_hull_meV_per_atom": 0, "magnetic_order": "none"}, "notes_on_the_results": {"notes": ["The lowest of the face's empty states lies only 1.11 eV under the vacuum level, and so may reach well outside the face."]}, "run_times": {"this_property": ["The learned potential PET-OMat, first guess at the structure, which DFT may not use (3 atoms): 11 s on 4 vCPUs (AMD EPYC).", "The learned potential PET-OMat, screening and relaxations of candidate slabs, 3 runs (at most 128 atoms): from 35 s (1 face) to 47 s (7 faces) on 16 vCPUs, summing to 2.1 min.", "r²SCAN relaxation in a fixed cell (15 atoms, 25 k-points, cell with vacuum, 4 steps): 7 s on 4 vCPUs (AMD EPYC 9R45).", "r²SCAN single point, 3 runs: from 8 s (15 atoms, 36 k-points, cell with vacuum) to 15 s (6 atoms, 156 k-points) on 4 vCPUs (Intel Xeon), summing to 32 s.", "r²SCAN relaxation in a fixed cell, 7 runs (cell with vacuum): from 7 s (21 atoms, 25 k-points, 2 steps) to 37 s (66 atoms, 10 k-points, 6 steps) on 16 vCPUs (AMD EPYC), summing to 2.2 min.", "r²SCAN single point, 9 runs: from 6 s (3 atoms, 312 k-points) to 43 s (33 atoms, 24 k-points, cell with vacuum) on 4 vCPUs (AMD EPYC), summing to 3.0 min.", "r²SCAN single point, 4 runs (cell with vacuum): from 17 s (30 atoms, 18 k-points) to 28 s (66 atoms, 12 k-points) on 16 vCPUs (AMD EPYC), summing to 89 s.", "r²SCAN single point with band energies, 4 runs (cell with vacuum): from 10 s (21 atoms, 36 k-points, bands at 16 k-points) to 69 s (66 atoms, 12 k-points, bands at 21 k-points) on 16 vCPUs (AMD EPYC), summing to 2.7 min.", "r²SCAN single point with band energies, 2 runs (3 atoms, bands at 1 k-point): 4 s (6×6×6 k-mesh) and 5 s (5×5×5 k-mesh) on 4 vCPUs (AMD EPYC).", "HSE06 single point with band energies (3 atoms, 5×5×5 k-mesh, bands at 3 k-points): 4 s on 16 vCPUs (AMD EPYC).", "HSE06 single point, 4 runs (cell with vacuum): from 15 s (15 atoms, 16 k-points) to 1.8 min (48 atoms, 8 k-points) on 16 vCPUs (AMD EPYC), summing to 3.3 min.", "Together these used 3.4 vCPU-hours.", "These runs were for 4 cuts of its faces together."]}}